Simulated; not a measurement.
{"formula": "Zr2TiNi4Sb4", "space_group": "I-42m", "property": "spin–orbit splittings at the band edges", "method": {"name": "r²SCAN with spin–orbit coupling", "program": "dft", "known_error": "In our tests on 11 semiconductors with no atom heavier than tellurium, r²SCAN's split-off energies were typically 5% under the measured ones (in Carrier and Wei, arXiv:cond-mat/0403409), while its gaps are usually too narrow, and its spin splittings have had only one test against measurement (Sakano et al., arXiv:1205.3005)."}, "notes": ["The bands, and so the gap, were made self-consistent with spin–orbit coupling, with no atom moved.", "Coordinates of k are in the reciprocal axes of the conventional cell."], "caution": "The crystal's structure or ground state is in some doubt; see the notes after the results.", "values": {"r²SCAN_gap_without_the_coupling_eV": 0.65, "r²SCAN_gap_with_the_coupling_eV": 0.63, "valence_top_at": "near k = (0.51, 0.49, 0.01)", "conduction_bottom_at": "zone-boundary point k = (0, 0, 1)", "valence_spin_splitting_meV": 4, "valence_spin_splitting_coefficient_α_eV_Å": 0.17, "conduction_spin_splitting_meV": 0, "conduction_spin_splitting_coefficient_α_eV_Å": "under 0.05"}, "structure": {"cell": {"a": 6.006, "c": 11.909}, "sites": [["Zr", "4d", 0, 0.5, 0.25], ["Ti", "2a", 0, 0, 0], ["Ni", "8i", 0.234, 0.234, 0.1254], ["Sb", "4c", 0, 0.5, 0], ["Sb", "4e", 0, 0, 0.2633]], "relaxed_in": "r²SCAN", "starting_structure": "a calculated one from the Open Quantum Materials Database"}, "ground_state": {"method": "r²SCAN", "program": "dft", "energy_above_hull_meV_per_atom": 13, "magnetic_order": "none"}, "notes_on_the_results": {"notes": ["Without the coupling, neither edge is a threefold level that lies clear of the other bands, so no split-off energy is given.", "Spins at the valence edge: the band's two branches lie 3.9 meV apart. The edge lies 0.012 Å⁻¹ from the zone-boundary point k = (0.5, 0.5, 0), where time reversal makes them meet, and under 1 meV higher than the band there. Near that point they part by 2αk, with a linear coefficient α of 0.17 eV Å along [1 −1 0], 0.07 along [1 1 0], and next to nothing at right angles to both. The spins mix Rashba's pattern with Dresselhaus's. Their component along any one axis makes up at most 87% of their squared length, with each direction of k weighted by its splitting squared. The points that are equivalent to it, or nearly, have other axes, and over them all the share is 50%. Rashba's pattern makes up 16% of the spins' squared length, with the same weights.", "Spins at the conduction edge: the band's two branches lie within 1 meV of each other. Near the zone-boundary point k = (0, 0, 1) they have no splitting that is linear in k, or one with a coefficient under 0.05 eV Å.", "The remaining notes are on the crystal's structure and ground state.", "Without spin–orbit coupling, a narrow gap in r²SCAN of a compound of Sb, Te, Hg or Tl can be too wide as well as too narrow."]}, "run_times": {"this_property": ["r²SCAN+SOC single point with band energies (11 atoms, 75 k-points, with a search for the band edges over many further k-points): 55 s on 16 vCPUs (AMD EPYC)."]}}